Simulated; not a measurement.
{"step": "PH3* → PH2* + H*", "face": "MnP-type RhSi(011)", "about": "Part of a network of reactions for the thermal atomic layer deposition of RhSi on itself. The slab was cut from the crystal at rev-vdW-DF2's lattice (a = 5.570, b = 3.107, c = 6.393 Å), and is 7.0 Å thick, with its lowest 50% of atoms held and Si outermost. In rev-vdW-DF2 it had the lowest surface energy of 38 endings of 9 low-index faces that aren't polar, each in its smallest cell, at chemical potentials midway between those of the film's equilibria with its two neighbouring solids. In rev-vdW-DF2's tests of this slab with Cl, CO and an adatom, a finer k-mesh than the energies' moved an energy of adsorption by up to 0.02 eV (1.2%), and more held layers by 0.05 eV (3.8%), where the percentages are of those energies' mean size. The film is taken to be this form of the crystal, though it may grow in another, or be amorphous.", "method": "Plane-wave PAW DFT in our DFT code. rev-vdW-DF2 made the structures and vibrations, from starts that learned potentials proposed, and r²SCAN+rVV10, optB88-vdW and RPBE are single points on those structures. optB88-vdW is close kin to rev-vdW-DF2, so their agreement shows little, and RPBE has no dispersion, so it binds large fragments too weakly. A star marks what is adsorbed. Each fragment is alone in its cell on a clean face, where a film that grows is crowded and rough. Energies are electronic, with no zero-point energy unless they say so. The slab is Rh48Si48, with its lowest 48 atoms held, in a cell of 1.58 nm² by 22.5 Å, with a dipole correction. Its k-mesh is 2×2 shifted for structures and 2×2 shifted for energies, which are extrapolated from a Gaussian smearing of 0.2 eV. Each energy had a search for lower electronic states. rev-vdW-DF2's also tested for a magnet, and the other methods have spin only where it found one. Wavenumbers are with the slab held still, so by the reduced mass the stretch of a bond to one of its atoms is too low, by up to about half where that atom is much the lighter. Reactants and products are each at their lowest found, and apart, from runs that aren't among those timed here. Free molecules and solids were relaxed in rev-vdW-DF2 too, in cells and meshes of their own, and each method has one cutoff for them and the slab. Atoms count as bonded within 1.22 times the sum of their covalent radii plus 0.1 Å, and hollows of different stacking aren't told apart.", "search": "The learned potential PET-MAD began 18 scans and 40 guesses with the bonds half made, and refined the lowest, which it also tried at 24 other places. Another learned potential climbed from 32 copies of the lowest tops. DFT tried 3 of the lowest paths, and a lower one may exist. Moves between sites and conformers are taken to be faster than the step. One calculator jumped between all these structures, which is the likely cause of any warning on its trajectory's energy.", "known_errors": ["Against 15 barriers of small molecules on Ru, Rh, Ir and NiAl, derived from measurements (three are those of functionals that match molecular beams, one of them RPBE), the mean absolute error was 0.41 eV (46% of the mean size) in rev-vdW-DF2, 0.50 (55%) in r²SCAN+rVV10, 0.35 (39%) in optB88-vdW and 0.16 (18%) in RPBE. On average rev-vdW-DF2 put the 7 from the gas 0.56 eV (77%) too low, the 5 splittings on the surface 0.29 eV (31%) too low and the 3 recombinations 0.28 eV (22%) too high. In rev-vdW-DF2, 29 differences between them of over 0.2 eV (0.87 on average) were 58% off, and 86% had the right sign. So rev-vdW-DF2 missed our pass mark (0.2 eV and 25%, with differences under 50% off and 85% right in sign). RPBE met it. Trends between faces are barely tested. No measured case had a halogen, a precursor or a large ligand, or was on Mo or a silicide.", "A random 162 steps were searched again on PET-MAD alone, about three times as hard and from another seed. In rev-vdW-DF2 its top was over 0.1 eV lower (about 14% of a typical barrier) in 24, and that much higher in 11. Only 10 of the lower ones were converged saddles that lead to the products, and those were at most 0.5 eV lower.", "As a test of the program alone, VASP made r²SCAN+rVV10 single points on the same structures for 1099 steps of smaller fragments without spin. Its barriers differed from our DFT code's by a mean 0.004 eV (0.6% of their mean size), and by at most 0.03."], "outcome": "The top is a saddle that was converged on DFT's forces, with a negative curvature along its mode. DFT relaxations from its two sides gave the structures before and after it. Those could stop at 0.05 eV/Å, so either may be a shelf and no true minimum.", "top_above_the_reactants_eV": {"rev-vdW-DF2": 0.39, "r²SCAN+rVV10": 0.41, "optB88-vdW": 0.46, "RPBE": 0.48, "range": "0.09 eV, 21% of their mean size (0.07 eV without RPBE)"}, "top_above_the_free_molecule_eV": {"rev-vdW-DF2": -0.73, "r²SCAN+rVV10": -0.83, "optB88-vdW": -0.62, "RPBE": -0.07, "range": "0.76 eV, 135% of their mean size (0.21 eV without RPBE)", "signs": "agree"}, "reaction_energy_eV": {"rev-vdW-DF2": -0.31, "r²SCAN+rVV10": -0.36, "optB88-vdW": -0.3, "RPBE": -0.24, "range": "0.12 eV, 40% of their mean size (0.06 eV without RPBE)", "signs": "agree"}, "rates": {"about": "By transition-state theory, at kT/h over the highest in free energy of the top and the two sides, with no tunnelling, diffusion or count of equivalent paths. Where two fragments meet, a constant is per site, and is to be multiplied by both coverages. The adsorbate's atoms vibrate harmonically on a rigid slab, with imaginary modes and those under 50 cm⁻¹ raised to that, which understates the entropy of what is loosely bound.", "°C": [200, 300, 400], "forward": {"rev-vdW-DF2_zero_point_change_to_the_top_eV": -0.09, "rev-vdW-DF2_prefactor_over_the_top_at_300_°C_per_s": "2.7e+12", "log10_rate_constant_per_s": {"rev-vdW-DF2": [9.2, 9.8, 10.2], "r²SCAN+rVV10": [9.0, 9.6, 10.1], "optB88-vdW": [8.4, 9.1, 9.7], "RPBE": [8.2, 9.0, 9.5], "range": [1.0, 0.8, 0.7], "range_without_RPBE": [0.8, 0.7, 0.5]}}, "backward": {"rev-vdW-DF2_zero_point_change_to_the_top_eV": -0.04, "rev-vdW-DF2_prefactor_over_the_top_at_300_°C_per_s": "8.3e+12", "log10_rate_constant_per_s": {"rev-vdW-DF2": [5.8, 7.1, 8.0], "r²SCAN+rVV10": [5.1, 6.5, 7.5], "optB88-vdW": [5.2, 6.6, 7.5], "RPBE": [5.6, 6.9, 7.8], "range": [0.7, 0.6, 0.5], "range_without_RPBE": [0.7, 0.6, 0.5]}}, "from_the_gas": {"about": "Of an ideal gas that is trapped at every collision, and then either leaves or takes this step, on 15 sites a nm².", "collisions_per_site_and_s_at_10_Pa": [14000.0, 13000.0, 12000.0], "log10_chance_per_collision": {"rev-vdW-DF2": [0.0, 0.0, 0.0], "r²SCAN+rVV10": [0.0, 0.0, 0.0], "optB88-vdW": [0.0, 0.0, 0.0], "RPBE": [-3.0, -3.0, -3.0], "range": [3.0, 3.0, 3.0], "range_without_RPBE": [0.0, 0.0, 0.0]}}}, "in_rev-vdW-DF2": {"apart": {"PH3*": "P to 1 Rh", "H*": "H to 1 Si", "PH2*": "P to 2 Rh"}, "along_the_path": {"before": {"eV_against_the_top_on_the_structures_mesh": -0.29, "parting_P1–H4_Å": 1.43, "bonded": "P to 2 Rh"}, "top": {"eV_against_the_top_on_the_structures_mesh": 0.0, "parting_P1–H4_Å": 2.08, "bonded": "P to 2 Rh; H to 1 Rh"}, "after": {"eV_against_the_top_on_the_structures_mesh": -0.02, "parting_P1–H4_Å": 2.5, "bonded": "P to 2 Rh; H to 1 Rh"}}, "at_the_top": {"bonds_to_the_slab_Å": {"P1–Rh(s)": [2.27, 2.28], "H4–Rh(s)": [1.64]}, "own_bonds_Å": {"P1–H2": 1.42, "P1–H3": 1.42}, "bader_charge_e": 0.13, "bader_charges_e": {"P1": 1.12, "H2": -0.45, "H3": -0.45, "H4": -0.09}, "work_function_eV": {"clean": 4.84, "with_it": 4.5}, "d_band_centre_of_the_bonded_atoms_when_clean_eV": -2.06, "largest_move_of_a_slab_atom_Å": 0.42, "wavenumbers_cm-1": "355i 86 263 335 362 517 600 662 1070 1739 2309 2339", "structure_Å": "P1 0.00 0.00 1.40; H2 0.50 0.91 2.37; H3 -0.31 -1.11 2.23; H4 -2.01 0.50 1.43; Rh(s) 1.07 -0.30 -0.59; Rh(s) -1.51 0.73 -0.12"}}, "notes": ["No barrier was sought between the gas and its adsorbed state."], "run_times": ["a search for a fragment's poses with the learned potential PET-MAD (100 atoms): 150 s on 16 vCPUs (AMD EPYC).", "a search for a step's saddles with the learned potential PET-MAD (100 atoms): 734 s on 16 vCPUs (AMD EPYC).", "rev-vdW-DF2 search for a saddle and its ends in our DFT code, with the learned potential PET-MAD choosing the steps (100 atoms): 735 s on 16 vCPUs (AMD EPYC).", "rev-vdW-DF2 relaxation of a slab in our DFT code (96 atoms): 34 s on 16 vCPUs (AMD EPYC).", "rev-vdW-DF2 single point on a slab in our DFT code, with a search for lower electronic states, 3 runs (96 to 100 atoms): 20 to 224 s each on 16 vCPUs (AMD EPYC).", "r²SCAN+rVV10 single point on a slab in our DFT code, with a search for lower electronic states, 2 runs (96 to 100 atoms): 98 to 106 s each on 16 vCPUs (AMD EPYC).", "optB88-vdW single point on a slab in our DFT code, with a search for lower electronic states, 2 runs (96 to 100 atoms): 30 to 34 s each on 16 vCPUs (AMD EPYC).", "RPBE single point on a slab in our DFT code, with a search for lower electronic states, 2 runs (96 to 100 atoms): 19 to 23 s each on 16 vCPUs (AMD EPYC).", "searches for saddles and their ends with a learned potential, and not DFT (100 atoms): 21 s on one shared H100.", "rev-vdW-DF2 force constants of an adsorbate by finite differences in our DFT code (100 atoms): 364 s on 16 vCPUs (AMD EPYC)."]}